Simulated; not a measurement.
{"formula": "CoPt12Ga3", "space_group": "P4/mmm", "property": "electric field gradients and quadrupole couplings", "method": {"name": "r²SCAN", "program": "dft", "known_error": "These runs use the DFT code's usual PAW data, as the ground state did."}, "notes": ["The gradients are for atoms at rest. Vzz is the tensor's principal value of largest size. A coupling is the size of eQVzz/h, for the isotope's tabulated quadrupole moment Q (Stone, IAEA, INDC(NDS)-0833, 2021). A site's number counts its element's sites in the structure's order.", "Spin–orbit coupling is left out, which can move the gradients at and beside Pt. In our tests it moved some heavy elements' by next to nothing, and Bi's in Bi₂Se₃ by over half.", "The gradients are those of the magnetic state, whose order, uneven filling of the orbitals or slight distortion can give a site a gradient or an asymmetry that the structure's symmetry forbids. Where it makes a site's atoms differ, the largest is given. An NQR line leaves out the hyperfine field of that order, which would split it.", "The remaining notes are on the crystal's structure and ground state.", "r²SCAN puts the magnetic metals Cr, Fe and Co too low in energy beside many of their compounds, so one that has been made can seem unstable, most of all where that element is among its competing phases.", "r²SCAN can give a metal moments that are too large, or that the real one lacks, and can choose the wrong order."], "caution": "Some of these results are doubtful; see the notes after them.", "values": {"sites": {"Co": {"Vzz_1e21_V_per_m2": -3.46, "asymmetry": 0.0, "isotope": "59Co", "quadrupole_coupling_size_MHz": 35.1, "highest_NQR_line_MHz": 7.52}, "Pt1": {"Vzz_1e21_V_per_m2": -7.62, "asymmetry": 0.0, "Vzz_axis": "along c"}, "Pt2": {"Vzz_1e21_V_per_m2": -12.9, "asymmetry": 0.0, "Vzz_axis": "along c"}, "Pt3": {"Vzz_1e21_V_per_m2": -12.8, "asymmetry": 0.0, "Vzz_axis": "along c"}, "Pt4": {"Vzz_1e21_V_per_m2": -8.88, "asymmetry": 0.21, "Vzz_axis": "at right angles to c"}, "Pt5": {"Vzz_1e21_V_per_m2": -14.1, "asymmetry": 0.11, "Vzz_axis": "at right angles to c"}, "Ga1": {"Vzz_1e21_V_per_m2": 0.16, "asymmetry": 0.0, "isotope": "69Ga", "quadrupole_coupling_size_MHz": 0.648, "highest_NQR_line_MHz": 0.324}, "Ga2": {"Vzz_1e21_V_per_m2": 0.09, "asymmetry": 0.0, "isotope": "69Ga", "quadrupole_coupling_size_MHz": 0.377, "highest_NQR_line_MHz": 0.188}}}, "structure": {"cell": {"a": 3.897, "c": 15.62}, "sites": [["Co", "1a", 0, 0, 0], ["Pt", "1c", 0.5, 0.5, 0], ["Pt", "1d", 0.5, 0.5, 0.5], ["Pt", "2h", 0.5, 0.5, 0.2489], ["Pt", "4i", 0, 0.5, 0.1228], ["Pt", "4i", 0, 0.5, 0.3745], ["Ga", "1b", 0, 0, 0.5], ["Ga", "2g", 0, 0, 0.2502]], "relaxed_in": "r²SCAN", "starting_structure": "a calculated one from the Alexandria database"}, "ground_state": {"method": "r²SCAN", "program": "dft", "energy_above_hull_meV_per_atom": 21, "magnetic_order": "ferromagnetic", "kind_of_order_is_decided_in_this_method": false}, "notes_on_the_results": {"notes": ["By Löwdin's projections in the DFT code, Pt2's d orbitals hold 8.95 electrons, and dxy + dx²−y² − (dxz + dyz)/2 − dz² is +0.06, with z along the axis of Vzz; Pt3's d orbitals hold 8.96 electrons, and dxy + dx²−y² − (dxz + dyz)/2 − dz² is +0.05, with z along the axis of Vzz; Pt5's d orbitals hold 8.95 electrons, and dxy + dx²−y² − (dxz + dyz)/2 − dz² is +0.05, with z along the axis of Vzz. These counts move charge from anions to cations, so they compare only between sites with like neighbours, and to about 0.03 electron. A positive imbalance makes Vzz more positive, but uneven p orbitals, which aren't counted, often outweigh it.", "The gradient at Pt1, Pt2, Pt3, Pt4 and Pt5 is what is left of large parts that cancel.", "At Co, Ga1 and Ga2, a coarser mesh of k-points may change the gradient by up to a quarter, or by 0.04 × 10²¹ V/m² where it is small.", "We haven't compared a gradient at Pt1, Pt2, Pt3, Pt4 and Pt5 with measurement, so the known error doesn't cover it.", "The remaining notes are on the crystal's structure and ground state.", "The magnetic order is undecided, since the lowest states are too close to rank with confidence."]}, "run_times": {"this_property": ["r²SCAN single point with electric field gradients (16 atoms, 768 k-points, spin-polarised): 2.0 min on 16 vCPUs (Intel Xeon).", "r²SCAN single point with electric field gradients on a coarser k-mesh as a check (16 atoms, 392 k-points, spin-polarised): 4.5 min on 4 vCPUs (Intel Xeon).", "r²SCAN single point (16 atoms, 1,152 k-points, spin-polarised): 68 s on 16 vCPUs (AMD EPYC).", "Together these used 69 vCPU-minutes."]}}